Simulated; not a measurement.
{"formula": "K2SrPaS4", "space_group": "P2/m", "property": "effective masses", "method": {"name": "r²SCAN+rVV10 without spin–orbit coupling or phonons, as the bare bands' conductivity masses, averaged over each edge's carriers at 300 K", "program": "The DFT code and BoltzTraP2 26.3.1"}, "notes": ["A carrier's mass is the harmonic mean over directions.", "The distance to the next band is the least at one k-point, among the states within 0.1 eV of the edge.", "A density-of-states mass is that of one band with both spins which would hold as many carriers.", "The moments are held in their order, which a real crystal may have lost at 300 K. Another order, even of nearly the same energy, can halve or double a heavy mass.", "Values are capped at 50 mₑ. A heavier mass is only rough, and the interpolation's noise can make it far too light.", "In reality an actinide's 5f bands are much changed by spin–orbit coupling and by correlation, which are left out, so the figures for any edge that is made of them are only a rough guide.", "Coordinates of k are in the reciprocal axes of the conventional cell.", "The remaining notes are on the crystal's structure and ground state.", "Few compounds of Pa have been made, so a missing competing phase is likelier than usual.", "A partly filled 5f shell has several states in r²SCAN, and a calculation can end in one that is up to 0.1 eV per atom above the lowest, with another gap and another ranking of the magnetic orders.", "r²SCAN puts the filled 5f levels of protactinium too high and the empty ones too low, so the real gap may be much wider than r²SCAN's.", "With spin–orbit coupling a gap in r²SCAN+rVV10 is usually too narrow, so it needn't be nearer the real one than the gap without.", "r²SCAN+rVV10 can choose the wrong magnetic order, or give one to a crystal that really has none."], "caution": "Some of these results are doubtful; see the notes after them.", "values": {"electron_mass_mₑ": 6.2, "electron_masses_by_direction_mₑ": {"at 3° from [101]": 4.6, "along b": 4.7, "along [10−1]": 21}, "electron_density_of_states_mass_mₑ": 5.3, "effective_density_of_conduction_states_at_300_K_per_cm3": 3.1e+20, "conduction_bottom_at": "Γ", "distance_to_the_next_conduction_band_of_its_spin_eV": 0.0, "distance_to_the_conduction_bottom_of_the_other_spin_eV": 0.24, "hole_mass_mₑ": 20, "hole_masses_by_direction_mₑ": {"along b": 7.6, "at 9° from the normal to the bc plane": "over 50", "at 9° from c": "over 50"}, "hole_density_of_states_mass_mₑ": 8.5, "effective_density_of_valence_states_at_300_K_per_cm3": 6.2e+20, "valence_top_at": "zone-boundary point k = (0.5, 0.5, −0.5)", "distance_to_the_next_valence_band_of_its_spin_eV": 2.18, "distance_to_the_valence_top_of_the_other_spin_eV": 2.05}, "structure": {"cell": {"a": 7.312, "b": 4.207, "c": 7.636, "beta": 108.35}, "sites": [["K", "1a", 0, 0, 0], ["K", "1e", 0.5, 0.5, 0], ["Sr", "1f", 0, 0.5, 0.5], ["Pa", "1g", 0.5, 0, 0.5], ["S", "2m", 0.2621, 0, 0.7105], ["S", "2n", 0.2824, 0.5, 0.2925]], "relaxed_in": "r²SCAN+rVV10", "starting_structure": "a calculated one from the Alexandria database"}, "ground_state": {"method": "r²SCAN+rVV10", "program": "dft", "energy_above_hull_meV_per_atom": 9, "magnetic_order": "ferromagnetic", "kind_of_order_is_decided_in_this_method": false}, "notes_on_the_results": {"notes": ["Holes, whose edge lies at the zone-boundary point k = (0.5, 0.5, −0.5): 7.59 mₑ along b, 82 at 9° from the normal to the bc plane and 340 at 9° from c, with a harmonic mean of 20.4. Their density-of-states mass, that of one band with both spins which would hold as many carriers as all their valleys do, is 8.52 mₑ. At the edge's own wavevector, the next band of its spin lies 2.38 eV lower. Among the states within 0.1 eV of the edge, that vertical distance falls to about 2.18 eV. The other spin's edge lies about 2.05 eV lower.", "The gap of these bands, 0.64 eV, is well under HSE06's, 1.96, so their edges may be other states than the real ones, or have other shapes.", "The remaining notes are on the crystal's structure and ground state.", "The ground state's moments on protactinium are the spins alone, without the orbital moments that spin–orbit coupling brings. The real moments on protactinium, and their order, may be quite different, or they may vanish.", "The magnetic order is undecided, since the lowest states are too close to rank with confidence.", "The magnetic order is in doubt, since the runs that ranked the orders may have filled the orbitals differently."], "on_the_method": {"known_error": "We have no test on magnets or on bands as narrow as its electrons' and holes', whose masses depend strongly on the functional, and whose real carriers often hop as small polarons."}}, "run_times": {"this_property": ["r²SCAN+rVV10 single point with band energies, 5 runs (8 atoms, 168 k-points, spin-polarised): from 36 s (bands at 72 k-points) to 59 s (bands at 320 k-points) on 16 vCPUs, summing to 3.9 min.", "BoltzTraP2, band interpolation and Boltzmann transport (8 atoms, 6 bands, 471 irreducible k-points): 5 s on 4 vCPUs (AMD EPYC).", "Together these used 62 vCPU-minutes."]}}